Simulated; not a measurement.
{"formula": "HfAs2", "space_group": "Pnma", "property": "relaxed structure and formation energy", "method": {"name": "r²SCAN", "program": "dft", "known_error": "On compounds other than oxides and halides in our tests, it missed measured formation enthalpies by 0.06 eV per atom and volumes by 1.6% on average. Its competing phases and elements may have used any of our builds. Put on one zero, their energies agreed within 0.13 meV per atom in nine of ten, but about one magnetic run in fifty ended in another state."}, "notes": ["A learned potential took the relaxation's first steps, and DFT finished it. No distortion of lower symmetry was looked for, except any that an order of spins or orbitals brings, so the crystal may be unstable against one.", "The values with spin–orbit coupling rest on a further run, with no atom moved. All the others leave it out.", "The hull is built from a list of measured and predicted phases of these elements, in the same method. Most of those were relaxed by a learned potential and then loosely by DFT, which in a few left the potential's cell as it was.", "In our tests the cohesive energies of 22 transition metals missed by 0.4 eV per atom on average, and a compound carries its elements' errors in proportion.", "The states at the Fermi level are averaged over about 0.1 eV.", "A label such as As1 counts that element's sites, in the structure's order.", "The formation energy is relative to hcp Hf and black As (not its usual form)."], "values": {"formation_energy_eV_per_atom": -0.842, "energy_above_hull_meV_per_atom": 0, "cohesive_energy_eV_per_atom": 4.88, "band_gap_eV": 0.0, "states_at_fermi_level_per_eV_per_atom": 0.09, "unenhanced_sommerfeld_coefficient_mJ_per_K2_per_mol_of_atoms": 0.21, "density_g_per_cm3": 9.66, "volume_Å3_per_atom": 18.8, "magnetic_order": "none", "formation_energy_with_spin_orbit_eV_per_atom": -0.839, "band_gap_with_spin_orbit_eV": 0.0, "states_at_fermi_level_with_spin_orbit_per_eV_per_atom": 0.09, "dimensions_of_bonding": 3, "is_polar": false, "nearest_neighbours_Å": {"As–As": 2.56, "Hf–As": 2.76}, "neighbours": {"Hf": "9 As at 2.76 to 2.95 Å", "As1": "5 Hf (2 at 2.80, 2 at 2.84 and 1 at 2.95 Å) and 2 As at 2.91 Å", "As2": "4 As (2 at 2.56 and 2 at 2.91 Å) and 4 Hf (1 at 2.76, 2 at 2.81 and 1 at 2.87 Å)"}, "shortest_distances_of_other_pairs_Å": {"Hf–Hf": 3.7}, "lowest_mixture_of_other_formulas": [{"formula": "Hf5As9", "space_group": "P4/n", "share_of_atoms": 0.933, "formation_energy_eV_per_atom": -0.871, "structure_is_by_analogy": true}, {"formula": "As", "share_of_atoms": 0.067}], "energy_above_that_mixture_meV_per_atom": -29}, "structure": {"cell": {"a": 6.801, "b": 3.697, "c": 8.975}, "sites": [["Hf", "4c", 0.2262, 0.25, 0.1618], ["As", "4c", 0.0816, 0.25, 0.8522], ["As", "4c", 0.1183, 0.25, 0.4579]], "relaxed_in": "r²SCAN", "before_relaxation": {"source": "a calculated one from the Materials Project", "space_group": "Pnma", "cell": {"a": 6.795, "b": 3.688, "c": 8.96}, "sites": [["Hf", "4c", 0.2265, 0.25, 0.1621], ["As", "4c", 0.0815, 0.25, 0.8523], ["As", "4c", 0.1183, 0.25, 0.4576]]}}, "notes_on_the_results": {"notes": ["Through its 9 As, Hf shares faces with 4 Hf, edges with 8 Hf, and corners with 4 Hf.", "Learned potentials relaxed some other structures of this formula and put them higher, and DFT didn't calculate them, so one may still be lower. The nearest is in space group Pnnm, and is estimated to lie about 50 meV per atom higher.", "The relaxed crystal is itself among the listed phases, one from the Materials Project, and the Materials Project or the COD lists a sample in its space group.", "No lower state came from starting with parallel spins.", "It has no gap, as the valence and conduction bands overlap, by at least 0.55 eV.", "With spin–orbit coupling it has no gap, as the valence and conduction bands overlap by at least 0.56 eV. Without it there is none, as they overlap by at least 0.55 eV. The two overlaps come from different k-points, so a change in them needn't all be the coupling's."]}, "run_times": {"relaxation_and_ground_state": ["r²SCAN single point, 4 runs (12 atoms): from 14 s (144 k-points, light settings) to 25 s (144 k-points, spin-polarised, light settings) on 4 vCPUs (AMD EPYC), summing to 82 s.", "r²SCAN single point (12 atoms, 396 k-points): 13 s on 16 vCPUs (AMD EPYC).", "r²SCAN relaxation (12 atoms, 168 k-points, 8 steps): 19 s on 16 vCPUs (AMD EPYC).", "r²SCAN single point with band energies, 2 runs (12 atoms, 192 k-points): 19 s (bands at 198 k-points) and 37 s (bands at 571 k-points) on 16 vCPUs (AMD EPYC).", "r²SCAN single point with band energies, 2 runs (12 atoms, 192 k-points): 22 s (bands at 7 k-points) and 23 s (bands at 11 k-points) on 4 vCPUs (AMD EPYC).", "r²SCAN single point with density of states (12 atoms, 108 k-points, 864-point k-mesh for the density of states): 16 s on 16 vCPUs (AMD EPYC).", "r²SCAN+SOC single point with density of states (12 atoms, 108 k-points, 864-point k-mesh for the density of states): 76 s on 16 vCPUs (AMD EPYC).", "r²SCAN+SOC single point with band energies (12 atoms, 108 k-points, bands at 15 k-points): 32 s on 16 vCPUs (AMD EPYC).", "Together these used 65 vCPU-minutes."]}}